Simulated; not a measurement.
{"formula": "CoMn2Te4", "space_group": "C2/m", "property": "magnetocrystalline anisotropy and orbital moments", "method": {"name": "r²SCAN with spin–orbit coupling, in the projected form, by second variation, summed by tetrahedra, without the spins' canting", "program": "dft", "known_error": "On 20 ferromagnetic metals in our tests, given their measured structures and orders, it had the measured easy direction for 16 and the anisotropy constant within a factor of two for 10, but another order can reverse its sign. r²SCAN has no unique form for spins that can tilt. On 60 random magnets with small cells, in the DFT code but with smearing, older PAW data and coarser k-meshes, the spin–orbit part in its multicollinear form, which we trust less, differed from the projected form's by a median of 21%, and had the other sign for 6."}, "notes": ["The anisotropy field is 2K/M, the magnetic hardness is √(K/μ₀M²), and the bound on the energy product is for a coercivity as large as that field.", "The anisotropy is for 0 K, and includes the dipolar energy. We haven't tested the orbital moments against measurements.", "An element's sites are numbered as they come in the structure.", "The remaining notes are on the crystal's structure and ground state.", "r²SCAN can give a metal moments that are too large, or that the real one lacks, and can choose the wrong order."], "values": {"anisotropy_constant_MJ_per_m3": 5.13, "anisotropy_energy_meV_per_magnetic_atom": 1.8, "easy_axis": "[1 0 0.90]", "hard_axis": "b", "direction_is_clear_of_the_k_point_error": true, "anisotropy_field_T": 20, "magnetic_hardness_parameter": 3.94, "bound_on_the_energy_product_kJ_per_m3": 83, "spin_magnetisation_T": 0.64, "orbital_moments_μB": {"spins along [1 0 0.90]": {"Co": 0.072, "Mn": 0.038, "Te1": 0.045, "Te2": 0.036}, "spins along [0.03 0 1]": {"Co": 0.062, "Mn": 0.047, "Te1": 0.045, "Te2": 0.032}}}, "structure": {"cell": {"a": 13.463, "b": 4.095, "c": 6.984, "beta": 120.92}, "sites": [["Co", "2a", 0, 0, 0], ["Mn", "4i", 0.2539, 0, 0.2702], ["Te", "4i", 0.1128, 0, 0.4479], ["Te", "4i", 0.3767, 0, 0.0387]], "relaxed_in": "r²SCAN", "starting_structure": "a calculated one from the Alexandria database"}, "ground_state": {"method": "r²SCAN", "program": "dft", "energy_above_hull_meV_per_atom": 85, "magnetic_order": "ferromagnetic"}, "notes_on_the_results": {"notes": ["Spin–orbit coupling is added to the collinear state by second variation. In r²SCAN the spin moments within atomic spheres are Co 1.50, Mn 4.05, Te1 −0.15, Te2 −0.12 μB. The magnetic atoms are taken to be those of Co and Mn.", "The easiest direction is [1 0 0.90]. Spins along [0.03 0 1] cost 1.76 meV per magnetic atom more, and along b, the hardest, 1.91. The barrier between the first two is K = 5.13 MJ/m³, to within about 0.23 from the k-points and how they are summed.", "In meV per magnetic atom, the energy along [0.03 0 1] less that along [1 0 0.90] is made of +1.68 from spin–orbit coupling in second variation with smearing, +0.08 from removing the smearing and +0.00 from the dipolar fields between the atoms (without a sample's shape). Half the change in each element's spin–orbit energy is Co −0.04, Mn +0.01, Te +1.42. That splits what two elements cause together equally between them, and would add up to the first part if second order were exact.", "Orbital moments are means over a site's atoms, projected on orthogonalised (Löwdin) atomic orbitals, in second variation, and positive where parallel to the atom's spin.", "The dipolar part is summed over the spin density of the run without spin–orbit coupling. It leaves out each atom's field on itself, taking an atom to be all the points that lie nearest to it.", "In its projected form, r²SCAN sees the spin density only along the direction that is being tested, so a tilt of the spins away from that direction has no exchange field. Symmetry lets the spins cant when they lie along some of these directions. The projected form leaves out the energy of that canting, which can exceed the whole anisotropy, and reverse its sign.", "The finest k-mesh has 1,920 points. The directions' energies are summed on it by tetrahedra, which have no smearing but converge more slowly with the k-mesh. The density, the spin and orbital moments and the elements' shares have a Gaussian smearing of 0.1 eV. The PAW data and the cutoff, of 561 eV, are the defaults of the DFT code."]}, "run_times": {"this_property": ["r²SCAN single point (7 atoms, 240 k-points, spin-polarised): 27 s on 4 vCPUs (Intel Xeon).", "NumPy and SciPy, dipolar sum over the spin density: 3 s on 4 vCPUs (Intel Xeon).", "r²SCAN single point with force-theorem magnetic anisotropy, continued from the converged state (7 atoms, 240 k-points, 1,920-point k-mesh for the non-self-consistent bands, spin-polarised): 3.6 min on 4 vCPUs (Intel Xeon).", "Together these used 16 vCPU-minutes."]}}